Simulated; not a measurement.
{"formula": "Zr2CuAu3Al2", "space_group": "P3m1", "property": "relaxed structure and formation energy", "method": {"name": "r²SCAN", "program": "our DFT code", "known_error": "On alloys and other crystals with few anions or none in our tests, it missed measured formation enthalpies by 0.05 eV per atom and volumes by 1.5% on average. Its competing phases and elements may have used any of our builds. Put on one zero, their energies agreed within 0.13 meV per atom in nine of ten, but about one magnetic run in fifty ended in another state."}, "notes": ["A learned potential took the relaxation's first steps, and DFT finished it. No distortion of lower symmetry was looked for, except any that an order of spins or orbitals brings, so the crystal may be unstable against one.", "The values with spin–orbit coupling rest on a further run, with no atom moved. All the others leave it out. In our tests on six compounds, our DFT code and VASP differed by 0.01 eV per atom on average in the coupling's effect on the formation energy.", "The hull is built from a list of measured and predicted phases of these elements, in the same method. Most of those were relaxed by a learned potential and then loosely by DFT, which in a few left the potential's cell as it was.", "In our tests the cohesive energies of 22 transition metals missed by 0.4 eV per atom on average, and a compound carries its elements' errors in proportion.", "The states at the Fermi level are averaged over about 0.1 eV.", "A label such as Zr1 counts that element's sites, in the structure's order.", "The formation energy is relative to ω-Zr (lower in r²SCAN than its usual form), fcc Cu, fcc Au and fcc Al.", "Our list of phases has no other structure of this formula, so none was compared."], "structure": {"cell": {"a": 4.371, "c": 8.566}, "sites": [["Zr", "1a", 0, 0, 0], ["Zr", "1b", "1/3", "2/3", 0.4883], ["Cu", "1a", 0, 0, 0.3305], ["Au", "1a", 0, 0, 0.6442], ["Au", "1b", "1/3", "2/3", 0.1634], ["Au", "1b", "1/3", "2/3", 0.8343], ["Al", "1c", "2/3", "1/3", 0.263], ["Al", "1c", "2/3", "1/3", 0.7408]], "relaxed_in": "r²SCAN", "before_relaxation": {"source": "a calculated one from the Open Quantum Materials Database", "space_group": "P3m1", "cell": {"a": 4.413, "c": 8.618}, "sites": [["Zr", "1a", 0, 0, 0], ["Zr", "1b", "1/3", "2/3", 0.4893], ["Cu", "1a", 0, 0, 0.3304], ["Au", "1a", 0, 0, 0.6449], ["Au", "1b", "1/3", "2/3", 0.1638], ["Au", "1b", "1/3", "2/3", 0.835], ["Al", "1c", "2/3", "1/3", 0.2652], ["Al", "1c", "2/3", "1/3", 0.7429]]}}, "values": {"formation_energy_eV_per_atom": -0.554, "energy_above_hull_meV_per_atom": 24, "cohesive_energy_eV_per_atom": 4.64, "band_gap_eV": 0.0, "states_at_fermi_level_per_eV_per_atom": 0.5, "unenhanced_sommerfeld_coefficient_mJ_per_K2_per_mol_of_atoms": 1.19, "density_g_per_cm3": 10.44, "volume_Å3_per_atom": 17.72, "magnetic_order": "none", "formation_energy_with_spin_orbit_eV_per_atom": -0.587, "band_gap_with_spin_orbit_eV": 0.0, "states_at_fermi_level_with_spin_orbit_per_eV_per_atom": 0.5, "dimensions_of_bonding": 3, "is_polar": true, "nearest_neighbours_Å": {"Cu–Al": 2.59, "Au–Al": 2.65, "Zr–Au": 2.78, "Zr–Cu": 2.83}, "neighbours": {"Zr1": "1 Cu at 2.83 Å, 7 Au (3 at 2.89, 3 at 2.90 and 1 at 3.05 Å) and 6 Al (3 at 3.36 and 3 at 3.38 Å)", "Zr2": "5 Au (1 at 2.78, 3 at 2.85 and 1 at 2.96 Å), 3 Cu at 2.86 Å and 6 Al (3 at 3.18 and 3 at 3.32 Å)", "Cu": "3 Al at 2.59 Å, 4 Au (1 at 2.69 and 3 at 2.90 Å) and 4 Zr (1 at 2.83 and 3 at 2.86 Å)", "Au1": "3 Al at 2.66 Å, 1 Cu at 2.69 Å, 4 Zr (3 at 2.85 and 1 at 3.05 Å) and 3 Au at 3.00 Å", "Au2": "3 Al at 2.66 Å, 4 Zr (1 at 2.78 and 3 at 2.89 Å), 1 Au at 2.82 Å and 3 Cu at 2.90 Å", "Au3": "3 Al at 2.65 Å, 4 Au (1 at 2.82 and 3 at 3.00 Å) and 4 Zr (3 at 2.90 and 1 at 2.96 Å)", "Al1": "3 Cu at 2.59 Å, 3 Au at 2.66 Å and 6 Zr (3 at 3.18 and 3 at 3.38 Å)", "Al2": "6 Au (3 at 2.65 and 3 at 2.66 Å) and 6 Zr (3 at 3.32 and 3 at 3.36 Å)"}, "lowest_mixture_of_other_formulas": [{"formula": "ZrAuAl", "space_group": "Pnma", "share_of_atoms": 0.451, "formation_energy_eV_per_atom": -0.689, "structure_is_from": "Alexandria"}, {"formula": "ZrAu2", "space_group": "I4/mmm", "share_of_atoms": 0.186, "formation_energy_eV_per_atom": -0.637, "structure_is_from": "the Materials Project"}, {"formula": "Zr6Au16Al7", "space_group": "Fm-3m", "share_of_atoms": 0.183, "formation_energy_eV_per_atom": -0.586, "structure_is_by_analogy": true}, {"formula": "Cu9Al4", "space_group": "P-43m", "share_of_atoms": 0.181, "formation_energy_eV_per_atom": -0.23, "structure_is_from": "the Materials Project"}], "energy_above_that_mixture_meV_per_atom": 24}, "notes_on_the_results": {"notes": ["No lower state came from starting with parallel or opposed spins."]}, "run_times": {"relaxation_and_ground_state": ["The learned potential PET-MAD, first guess at the structure, which DFT may not use (8 atoms): 9 s on 4 vCPUs (Intel Xeon).", "Our DFT code, r²SCAN single point, 10 runs: from 8 s (8 atoms, 243 k-points, light settings) to 38 s (16 atoms, 128 k-points, spin-polarised, light settings) on 4 vCPUs (AMD EPYC), summing to 3.1 min.", "Our DFT code, r²SCAN single point, 2 runs (16 atoms, 128 k-points, spin-polarised, light settings): 22 s each on 16 vCPUs (AMD EPYC).", "Our DFT code, r²SCAN relaxation, 2 runs (8 atoms): 13 s (375 k-points, 5 steps) and 15 s (726 k-points, 3 steps) on 16 vCPUs (AMD EPYC).", "Our DFT code, r²SCAN single point with band energies (8 atoms, 405 k-points, bands at 208 k-points): 12 s on 16 vCPUs (AMD EPYC).", "Our DFT code, r²SCAN single point with density of states (8 atoms, 196 k-points, 1,568-point k-mesh for the density of states): 24 s on 4 vCPUs (AMD EPYC).", "Our DFT code, r²SCAN+SOC single point with density of states (8 atoms, 196 k-points, 1,568-point k-mesh for the density of states): 28 s on 16 vCPUs (AMD EPYC).", "Together these used 45 vCPU-minutes."]}}